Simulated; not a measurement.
{"formula": "Ba3V4O13", "space_group": "C2/c", "property": "electric field gradients and quadrupole couplings", "method": {"name": "r²SCAN", "program": "dft", "known_error": "In our tests on 74 crystals, 83 quadrupole couplings of various elements lay typically 10% from the measured ones, and within 25% four times in five, though small ones can be far off."}, "notes": ["The gradients are for atoms at rest. Vzz is the tensor's principal value of largest size. A coupling is the size of eQVzz/h, for the isotope's tabulated quadrupole moment Q (Stone, IAEA, INDC(NDS)-0833, 2021). A site's number counts its element's sites in the structure's order.", "The remaining notes are on the crystal's structure and ground state.", "In our tests on thirteen oxides of pentavalent V, the gap in r²SCAN was from 13% narrower than the measured one to 30% wider, and more often wider."], "caution": "Some of these results are doubtful; see the notes after them.", "values": {"sites": {"Ba1": {"Vzz_1e21_V_per_m2": -9.63, "asymmetry": 0.03, "isotope": "137Ba", "quadrupole_coupling_size_MHz": 55.0, "highest_NQR_line_MHz": 27.5}, "Ba2": {"Vzz_1e21_V_per_m2": 7.81, "asymmetry": 0.27, "isotope": "137Ba", "quadrupole_coupling_size_MHz": 44.6, "highest_NQR_line_MHz": 22.6}, "V1": {"Vzz_1e21_V_per_m2": 2.62, "asymmetry": 0.38, "Vzz_axis": "at 75° to its shortest bond (to O)", "isotope": "51V", "quadrupole_coupling_size_MHz": 3.29, "highest_NQR_line_MHz": 0.694}, "V2": {"Vzz_1e21_V_per_m2": 2.17, "asymmetry": 0.63, "Vzz_axis": "at 81° to its shortest bond (to O)", "isotope": "51V", "quadrupole_coupling_size_MHz": 2.72, "highest_NQR_line_MHz": 0.559}, "O1": {"Vzz_1e21_V_per_m2": 4.14, "asymmetry": 0.35, "isotope": "17O", "quadrupole_coupling_size_MHz": 2.56, "highest_NQR_line_MHz": 0.751}, "O2": {"Vzz_1e21_V_per_m2": 1.35, "asymmetry": 0.65, "isotope": "17O", "quadrupole_coupling_size_MHz": 0.835, "highest_NQR_line_MHz": 0.234}, "O3": {"Vzz_1e21_V_per_m2": 3.31, "asymmetry": 0.54, "isotope": "17O", "quadrupole_coupling_size_MHz": 2.05, "highest_NQR_line_MHz": 0.585}, "O4": {"Vzz_1e21_V_per_m2": -2.07, "asymmetry": 0.94, "isotope": "17O", "quadrupole_coupling_size_MHz": 1.28, "highest_NQR_line_MHz": 0.343}, "O5": {"Vzz_1e21_V_per_m2": -2.22, "asymmetry": 0.67, "isotope": "17O", "quadrupole_coupling_size_MHz": 1.37, "highest_NQR_line_MHz": 0.384}, "O6": {"Vzz_1e21_V_per_m2": -2.31, "asymmetry": 0.5, "isotope": "17O", "quadrupole_coupling_size_MHz": 1.43, "highest_NQR_line_MHz": 0.411}, "O7": {"Vzz_1e21_V_per_m2": -1.81, "asymmetry": 0.29, "isotope": "17O", "quadrupole_coupling_size_MHz": 1.12, "highest_NQR_line_MHz": 0.331}}}, "structure": {"cell": {"a": 15.964, "b": 8.874, "c": 10.247, "beta": 111.58}, "sites": [["Ba", "4e", 0, 0.0998, 0.25], ["Ba", "8f", 0.2029, 0.1713, 0.6899], ["V", "8f", 0.0904, 0.1931, -0.0018], ["V", "8f", 0.1108, 0.4767, 0.3647], ["O", "4e", 0, 0.4227, 0.25], ["O", "8f", 0.0198, 0.1584, 0.5459], ["O", "8f", 0.1105, 0.3937, -0.0062], ["O", "8f", 0.1298, 0.0963, 0.8914], ["O", "8f", 0.1438, 0.138, 0.1659], ["O", "8f", 0.1619, 0.3184, 0.4356], ["O", "8f", 0.1669, 0.4516, 0.7729]], "relaxed_in": "r²SCAN", "starting_structure": "a measured one from the Crystallography Open Database"}, "ground_state": {"method": "r²SCAN", "program": "dft", "energy_above_hull_meV_per_atom": 2, "magnetic_order": "none"}, "notes_on_the_results": {"notes": ["By Löwdin's projections, V1's d orbitals hold 3.30 electrons, and dxy + dx²−y² − (dxz + dyz)/2 − dz² is +0.14, with z along the axis of Vzz; V2's d orbitals hold 3.28 electrons, and dxy + dx²−y² − (dxz + dyz)/2 − dz² is +0.10, with z along the axis of Vzz. These counts move charge from anions to cations, so they compare only between sites with like neighbours, and to about 0.03 electron. A positive imbalance makes Vzz more positive, but uneven p orbitals, which aren't counted, often outweigh it.", "Where the asymmetry is near 1, Vzz's sign and axis say little."]}, "run_times": {"this_property": ["r²SCAN single point with electric field gradients (40 atoms, 60 k-points): 14 s on 16 vCPUs (AMD EPYC).", "r²SCAN single point (40 atoms, 60 k-points): 27 s on 16 vCPUs (AMD EPYC).", "Together these used 11 vCPU-minutes."]}}